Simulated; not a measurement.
{"formula": "Pb4O(PO4)2", "space_group": "P2_1/c", "property": "electric field gradients and quadrupole couplings", "method": {"name": "r²SCAN", "program": "dft", "known_error": "In our tests on 74 crystals, 83 quadrupole couplings of various elements lay typically 10% from the measured ones, and within 25% four times in five, though small ones can be far off."}, "notes": ["The gradients are for atoms at rest. Vzz is the tensor's principal value of largest size. A coupling is the size of eQVzz/h, for the isotope's tabulated quadrupole moment Q (Stone, IAEA, INDC(NDS)-0833, 2021). A site's number counts its element's sites in the structure's order.", "Spin–orbit coupling is left out, which can move the gradients at and beside Pb. In our tests it moved some heavy elements' by next to nothing, and Bi's in Bi₂Se₃ by over half.", "We haven't compared a gradient at Pb1, Pb2, Pb3 and Pb4 with measurement, so the known error doesn't cover it.", "The remaining notes are on the crystal's structure and ground state.", "The gap in r²SCAN is typically 20 to 30% too narrow, by our tests.", "With spin–orbit coupling a gap in r²SCAN is usually too narrow, so it needn't be nearer the real one than the gap without."], "caution": "Some of these results are doubtful; see the notes after them.", "structure": {"cell": {"a": 9.498, "b": 7.172, "c": 14.604, "beta": 104.48}, "sites": [["Pb", "4e", 0.0355, 0.1998, 0.3516], ["Pb", "4e", 0.2827, 0.5138, 0.6123], ["Pb", "4e", 0.3144, 0.5027, 0.0849], ["Pb", "4e", 0.3263, 0.7281, 0.3315], ["P", "4e", 0.0324, 0.7065, 0.4028], ["P", "4e", 0.3689, 0.2338, 0.8136], ["O", "4e", 0.0279, 0.005, 0.11], ["O", "4e", 0.0669, 0.7254, 0.8089], ["O", "4e", 0.0801, 0.1684, 0.5702], ["O", "4e", 0.1805, 0.7149, 0.4762], ["O", "4e", 0.2322, 0.7111, 0.1735], ["O", "4e", 0.2544, 0.1016, 0.838], ["O", "4e", 0.2932, 0.0779, 0.2811], ["O", "4e", 0.4277, 0.1438, 0.7336], ["O", "4e", 0.5009, 0.7409, 0.0999]], "relaxed_in": "r²SCAN", "starting_structure": "a measured one from the Crystallography Open Database"}, "values": {"sites": {"Pb1": {"Vzz_1e21_V_per_m2": -16.6, "asymmetry": 0.65}, "Pb2": {"Vzz_1e21_V_per_m2": -44.0, "asymmetry": 0.16}, "Pb3": {"Vzz_1e21_V_per_m2": -43.8, "asymmetry": 0.2}, "Pb4": {"Vzz_1e21_V_per_m2": -40.4, "asymmetry": 0.36}, "P1": {"Vzz_1e21_V_per_m2": -1.68, "asymmetry": 0.85}, "P2": {"Vzz_1e21_V_per_m2": 0.75, "asymmetry": 0.96}, "O1": {"Vzz_1e21_V_per_m2": 8.75, "asymmetry": 0.56, "Vzz_axis": "towards a neighbouring P", "isotope": "17O", "quadrupole_coupling_size_MHz": 5.42, "highest_NQR_line_MHz": 1.54}, "O2": {"Vzz_1e21_V_per_m2": 7.85, "asymmetry": 0.46, "Vzz_axis": "towards a neighbouring P", "isotope": "17O", "quadrupole_coupling_size_MHz": 4.86, "highest_NQR_line_MHz": 1.4}, "O3": {"Vzz_1e21_V_per_m2": 8.34, "asymmetry": 0.09, "Vzz_axis": "towards a neighbouring P", "isotope": "17O", "quadrupole_coupling_size_MHz": 5.16, "highest_NQR_line_MHz": 1.55}, "O4": {"Vzz_1e21_V_per_m2": 8.23, "asymmetry": 0.25, "Vzz_axis": "towards a neighbouring P", "isotope": "17O", "quadrupole_coupling_size_MHz": 5.1, "highest_NQR_line_MHz": 1.51}, "O5": {"Vzz_1e21_V_per_m2": -2.28, "asymmetry": 0.86, "Vzz_axis": "towards a neighbouring Pb", "isotope": "17O", "quadrupole_coupling_size_MHz": 1.41, "highest_NQR_line_MHz": 0.382}, "O6": {"Vzz_1e21_V_per_m2": 7.43, "asymmetry": 0.77, "Vzz_axis": "towards a neighbouring P", "isotope": "17O", "quadrupole_coupling_size_MHz": 4.6, "highest_NQR_line_MHz": 1.26}, "O7": {"Vzz_1e21_V_per_m2": 8.13, "asymmetry": 0.34, "Vzz_axis": "towards a neighbouring P", "isotope": "17O", "quadrupole_coupling_size_MHz": 5.04, "highest_NQR_line_MHz": 1.48}, "O8": {"Vzz_1e21_V_per_m2": 8.28, "asymmetry": 0.08, "Vzz_axis": "towards a neighbouring P", "isotope": "17O", "quadrupole_coupling_size_MHz": 5.12, "highest_NQR_line_MHz": 1.53}, "O9": {"Vzz_1e21_V_per_m2": 8.03, "asymmetry": 0.21, "Vzz_axis": "towards a neighbouring P", "isotope": "17O", "quadrupole_coupling_size_MHz": 4.97, "highest_NQR_line_MHz": 1.48}}}, "ground_state": {"method": "r²SCAN", "program": "dft", "energy_above_hull_meV_per_atom": 0, "magnetic_order": "none"}, "notes_on_the_results": {"notes": ["By Löwdin's projections, O1's p orbital along the axis of Vzz holds 1.54 electrons, and the two across it 1.77 each on average; O3's p orbital along the axis of Vzz holds 1.55 electrons, and the two across it 1.78 each on average; O8's p orbital along the axis of Vzz holds 1.55 electrons, and the two across it 1.77 each on average. These counts move charge from anions to cations, so they compare only between sites with like neighbours, and to about 0.03 electron. In our tests such counts followed large changes of a gradient, but not always those of about 10%.", "Where the asymmetry is near 1, Vzz's sign and axis say little.", "The remaining notes are on the crystal's structure and ground state.", "The ground state's band edges weren't searched for again with spin–orbit coupling, so its gap with that may be too wide."]}, "run_times": {"this_property": ["r²SCAN single point with electric field gradients (60 atoms, 50 k-points): 37 s on 16 vCPUs (AMD EPYC).", "r²SCAN single point (60 atoms, 50 k-points): 69 s on 16 vCPUs (AMD EPYC).", "Together these used 28 vCPU-minutes."]}}